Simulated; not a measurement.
{"formula": "Li3In3CrCl8", "space_group": "C2/m", "property": "magnetic ground state among collinear orders", "method": {"name": "r²SCAN+U (U = 1 eV on Cr)", "program": "dft", "known_error": "On oxides and halides with a U in our tests, it told rightly whether a magnet has a net moment or is an antiferromagnet in 158 of 184, missed measured ordered moments by 0.3 μB on average, and gave an order to 10 of 11 that really have none. Its competing phases and elements may have used any of our builds. Put on one zero, their energies agreed within 0.13 meV per atom in nine of ten, but about one magnetic run in fifty ended in another state."}, "notes": ["The moments are spins alone, and a site's is that within a sphere whose radius is about 0.4 of its atom's shortest bond.", "In our tests on five chlorides and bromides, the gap in r²SCAN with a U was up to 1.5 eV too narrow.", "With a U, an order of the d orbitals can distort a crystal far more than it really does."], "caution": "Some of these results are doubtful; see the notes after them.", "structure": {"cell": {"a": 13.232, "b": 7.399, "c": 8.602, "beta": 120.61}, "sites": [["Li", "2a", 0, 0, 0], ["Li", "4e", 0.25, 0.25, 0], ["In", "2d", 0, 0.5, 0.5], ["In", "4f", 0.25, 0.25, 0.5], ["Cr", "2b", 0, 0.5, 0], ["Cl", "4i", 0.2297, 0, 0.1873], ["Cl", "4i", 0.2542, 0, 0.795], ["Cl", "8j", 0.0168, 0.2638, 0.8179]], "relaxed_in": "r²SCAN+U (U = 1 eV on Cr)", "starting_structure": "a calculated one from the Alexandria database"}, "values": {"magnetic_order": "ferromagnetic", "kind_of_order_is_decided_in_this_method": false, "net_moment_μB_per_formula_unit": 4.0, "magnetisation_T": 0.13, "site_moments_μB": {"Cr": 3.48}, "list_of_orders": [{"order": "spins opposed in none of the Cr–Cr pairs at 7.40 Å, none at 7.58 Å and all at 8.57 Å", "energy_meV_per_magnetic_atom": 0.0}, {"order": "parallel spins", "energy_meV_per_magnetic_atom": 0}, {"order": "spins opposed in all of the Cr–Cr pairs at 7.40 Å, half at 7.58 Å and half at 8.57 Å", "energy_meV_per_magnetic_atom": 0.3}, {"order": "spins opposed in none of the Cr–Cr pairs at 7.40 Å, all at 7.58 Å and none at 8.57 Å", "energy_meV_per_magnetic_atom": 0.8}]}, "ground_state": {"method": "r²SCAN+U", "program": "dft", "energy_above_hull_meV_per_atom": 54}, "notes_on_the_results": {"notes": ["By their coarse meshes of k-points, the list's energies can be several meV off.", "The crystal's relaxation began in space group R-3m with 15 atoms in the primitive cell, and didn't keep that symmetry.", "The magnetic order is undecided, since the lowest states are too close to rank with confidence. One of them has opposed spins and no net moment, and the values are for another. The spins lie 7.4 Å or more apart and hardly couple, so they would be paramagnetic at all but the lowest temperatures.", "This is the lowest state found from five collinear starts. The list's distances and energies, per Cr, are from rougher runs with fewer k-points, on the structure relaxed from parallel spins. With the full k-points, and relaxed only where that promised a gain, the best other state lies within 0.1 meV per Cr of it. In the rougher runs, an opposed order at +0.8 meV per Cr has a gap in r²SCAN+U that is 0.09 eV wider than parallel spins'. The list leaves out further states, from +1.1 up.", "The electrons with a U may settle in several states, and this is the lowest that a search found in this cell. The orbitals with a U have less symmetry than the starting structure, and the atoms were free to follow. A run that starts from free atoms' orbitals, with high parallel spins, ends instead in a metal. That lies 9 meV per atom above the lowest state that a search of the orbitals finds, with both on a starting guess that a learned potential had relaxed and DFT hadn't."]}}